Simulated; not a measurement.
{"formula": "Ca2AuSb", "space_group": "Fm-3m", "property": "Bader charges", "method": {"name": "r²SCAN+rVV10, with Bader's analysis of the density", "program": "our DFT code", "known_error": "In our tests on over 100 crystals, our DFT code's and VASP's mean charges of an element differed by 0.01 e in the median, and by about 0.3 e at most, in perchlorates, where our DFT code's match a calculation with all the electrons."}, "notes": ["A Bader charge is not an oxidation state: in a salt it's usually smaller, and in an alloy it also counts how the atoms share the space.", "Our own script averages the atoms' charges, and gives any maximum of the density on a bond between two like atoms of a non-metal or metalloid to those atoms.", "The values leave out spin–orbit coupling.", "The remaining notes are on the crystal's structure and ground state.", "The ground state's two gaps alone don't show whether spin–orbit coupling has inverted the bands.", "Without spin–orbit coupling, a narrow gap in r²SCAN+rVV10 of a compound of Sb, Te, Hg or Tl can be too wide as well as too narrow.", "With spin–orbit coupling a gap in r²SCAN+rVV10 is usually too narrow, unless the bands are inverted, so it needn't be nearer the real one than the gap without."], "values": {"mean_charges_e": {"Ca": 1.4, "Au": -1.22, "Sb": -1.58}, "mean_basin_volumes_Å3": {"Ca": 14.3, "Au": 33.9, "Sb": 40.8}}, "structure": {"cell": {"a": 7.446}, "sites": [["Ca", "8c", 0.25, 0.25, 0.25], ["Au", "4a", 0, 0, 0], ["Sb", "4b", 0.5, 0.5, 0.5]], "relaxed_in": "r²SCAN+rVV10", "starting_structure": "a calculated one from the Open Quantum Materials Database"}, "ground_state": {"method": "r²SCAN+rVV10", "program": "our DFT code", "energy_above_hull_meV_per_atom": 43, "magnetic_order": "none"}, "notes_on_the_results": {"notes": ["The remaining notes are on the crystal's structure and ground state.", "Another structure of this formula, one from our own calculations in space group P2_1/m, lies 42 meV per atom below the crystal."]}, "run_times": {"this_property": ["Our DFT code, r²SCAN+rVV10 single point with Bader charges (4 atoms, 7×7×7 k-mesh): 5 s on 4 vCPUs (AMD EPYC)."]}}